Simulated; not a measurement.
{"formula": "Ca3Pd2In9", "space_group": "Immm", "property": "orbital make-up of the electronic states", "method": {"name": "r²SCAN, with Löwdin's projections of the states", "program": "our DFT code", "known_error": "In our tests on 61 crystals, our DFT code and VASP agreed within 0.05 eV on a centre and 1 point on a share nine times in ten, but another choice of orbitals often changes a share by 10 to 60% of itself, and typically moves a centre by 0.1 eV, or by 0.3 for an early metal's d and 0.7 for a metal's p."}, "notes": ["Our DFT code projects the states on free atoms' orbitals, made orthogonal by Löwdin's method, and our own script averages over energy, so counts and shares are approximate.", "A shell's centre is the mean energy of the middle 80% of its filled states, over all its element's atoms, and its marks are the means around their 10% and 90% points. Its count includes its share of the bonds, so a formally empty shell has one too.", "Energies are from the Fermi level, and states are counted down to −12 eV, or −17 for In 5s and In 5p. A shell may have gaps between its marks, so its centre is a mean and needn't be a level. Weight in a distant band can pull a mark far out, and the centre too.", "Densities of states are of both spins, and are converged to about 5%, except beside narrow peaks and in dips. Those at the Fermi level are averaged over about 0.1 eV, so beside a steep edge they take in its tail.", "The rest of the states lies in shells that aren't named, such as most elements' outer s, or in no orbital, as between the atoms. Most metals' empty p shells aren't projected on, so their neighbours' counts and shares take in part of that weight.", "The empty d shell of Ca is projected on for the shares, and not for the counts.", "The d shell of Ca is wide enough to take in part of the neighbours' states, so its weight at the Fermi level can be too high.", "These states are calculated without spin–orbit coupling, which would split In 5p."], "values": {"filled_shells": {"Pd 4d": {"electrons_per_atom": 9.4, "centre_eV": -2.96, "lower_mark_eV": -4.1, "upper_mark_eV": -1.8}, "In 5s": {"electrons_per_atom": 1.1, "centre_eV": -5.93, "lower_mark_eV": -8.6, "upper_mark_eV": -1.9}, "In 5p": {"electrons_per_atom": 2.4, "centre_eV": -2.87, "lower_mark_eV": -6.9, "upper_mark_eV": -0.6}}, "states_at_the_fermi_level_per_eV_per_atom": 0.28, "mean_states_per_eV_per_atom_in_ranges_from_the_fermi_level": {"−1.5 to 0 eV": 0.46, "−0.3 to 0 eV": 0.32, "0 to 0.3 eV": 0.24, "0 to 1.5 eV": 0.32}, "shares_at_the_fermi_level_percent": {"In 5p": 60, "Ca 3d": 20, "Pd 4d": 9, "In 5s": 7, "the rest": 4}, "states_at_the_fermi_level_per_eV_per_atom_of_its_element": {"Ca 3d": 0.26, "Pd 4d": 0.18, "In 5s": 0.03, "In 5p": 0.26}}, "structure": {"cell": {"a": 4.645, "b": 10.854, "c": 13.244}, "sites": [["Ca", "2a", 0, 0, 0], ["Ca", "4i", 0, 0, 0.3036], ["Pd", "4h", 0, 0.1746, 0.5], ["In", "2d", 0.5, 0, 0.5], ["In", "8l", 0, 0.2859, 0.1336], ["In", "8l", 0, 0.367, 0.3524]], "relaxed_in": "r²SCAN", "starting_structure": "a calculated one from the Alexandria database"}, "ground_state": {"method": "r²SCAN", "program": "our DFT code", "energy_above_hull_meV_per_atom": 51, "magnetic_order": "none"}, "notes_on_the_results": {"notes": ["Within 1.5 eV of the Fermi level the density of states, per eV and atom and averaged over about 0.1 eV, is highest (0.57) at −1.40 eV. Within 1.5 eV of the Fermi level it is lowest (0.21) at +0.35 eV."]}, "run_times": {"this_property": ["Our DFT code, r²SCAN single point with density of states, 2 runs (14 atoms, 8×8×8 k-mesh, 15×15×15 k-mesh for the density of states): 2.9 to 5.3 min each on 16 vCPUs (Intel Xeon).", "Of these, the runs added for the analysis of the shells (methods run: r²SCAN) used 46 vCPU-minutes.", "Of these, the runs added for the analysis of the Fermi level (methods run: r²SCAN) used 85 vCPU-minutes.", "A calculation may also rest on runs that weren't added for it."]}}